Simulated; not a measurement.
{"formula": "Na2MgZnF6", "space_group": "P2_1/c", "property": "relaxed structure and formation energy", "method": {"name": "r²SCAN", "program": "dft", "known_error": "On oxides and halides in our tests, it missed measured formation enthalpies by 0.07 eV per atom and volumes by 1% on average. Its competing phases and elements may have used any of our builds. Put on one zero, their energies agreed within 0.13 meV per atom in nine of ten, but about one magnetic run in fifty ended in another state."}, "notes": ["A learned potential took the relaxation's first steps, and DFT finished it. No distortion of lower symmetry was looked for, except any that an order of spins or orbitals brings, so the crystal may be unstable against one.", "The hull is built from a list of measured and predicted phases of these elements, in the same method. Most of those were relaxed by a learned potential and then loosely by DFT, which in a few left the potential's cell as it was.", "A label such as F1 counts that element's sites, in the structure's order.", "The formation energy is relative to bcc Na, hcp Mg, hcp Zn and F₂ molecules.", "Our list of phases has no other structure of this formula, so none was compared.", "The gap of a halide in r²SCAN is typically 25 to 35% too narrow, by our tests."], "structure": {"cell": {"a": 5.342, "b": 5.535, "c": 9.342, "beta": 124.8}, "sites": [["Na", "4e", 0.2663, 0.0571, 0.7501], ["Mg", "2a", 0, 0, 0], ["Zn", "2d", 0.5, 0, 0.5], ["F", "4e", 0.1443, 0.0355, 0.2469], ["F", "4e", 0.2492, 0.7049, 0.0543], ["F", "4e", 0.3516, 0.1988, 0.053]], "relaxed_in": "r²SCAN", "before_relaxation": {"source": "a calculated one from the Alexandria database", "space_group": "P2_1/c", "cell": {"a": 5.449, "b": 5.625, "c": 9.528, "beta": 124.8}, "sites": [["Na", "4e", 0.2646, 0.053, 0.7502], ["Mg", "2a", 0, 0, 0], ["Zn", "2d", 0.5, 0, 0.5], ["F", "4e", 0.1452, 0.0356, 0.2461], ["F", "4e", 0.2497, 0.7061, 0.0538], ["F", "4e", 0.3489, 0.1994, 0.0521]]}}, "values": {"formation_energy_eV_per_atom": -3.14, "energy_above_hull_meV_per_atom": 2, "cohesive_energy_eV_per_atom": 4.2, "band_gap_eV": 6.21, "gap_is_direct": true, "least_direct_gap_eV": 6.21, "density_g_per_cm3": 3.66, "volume_Å3_per_atom": 11.34, "magnetic_order": "none", "dimensions_of_bonding": 3, "is_polar": false, "nearest_neighbours_Å": {"Mg–F": 1.98, "Zn–F": 2.03, "Na–F": 2.27}, "neighbours": {"Na": "8 F at 2.27 to 2.72 Å [1 more F at 3.17 Å]", "Mg": "6 F at 1.98 Å [MgF₆ octahedron]", "Zn": "6 F at 2.03 Å [ZnF₆ octahedron]", "F1": "1 Mg at 1.98 Å, 1 Zn at 2.03 Å and 2 Na at 2.27 and 2.34 Å", "F2": "1 Mg at 1.98 Å, 1 Zn at 2.03 Å and 3 Na (1 at 2.29, 1 at 2.53 and 1 at 2.72 Å)", "F3": "1 Mg at 1.98 Å, 1 Zn at 2.03 Å and 3 Na (1 at 2.30, 1 at 2.53 and 1 at 2.71 Å)"}, "shortest_distances_of_other_pairs_Å": {"Na–Zn": 3.11, "Na–Mg": 3.11, "Na–Na": 3.73, "Mg–Zn": 3.84}, "lowest_mixture_of_other_formulas": [{"formula": "NaMgF3", "space_group": "Pnma", "share_of_atoms": 0.5, "formation_energy_eV_per_atom": -3.513, "structure_is_from": "the Materials Project"}, {"formula": "NaZnF3", "space_group": "Pnma", "share_of_atoms": 0.5, "formation_energy_eV_per_atom": -2.77, "structure_is_from": "the Materials Project"}], "energy_above_that_mixture_meV_per_atom": 2}, "notes_on_the_results": {"notes": ["Through its 8 F, Na shares faces with 1 Mg and 1 Zn, edges with 4 Na, 2 Mg and 2 Zn, and corners with 6 Na, 1 Mg and 1 Zn. Through its 6 F, Mg shares faces with 2 Na, edges with 4 Na, and corners with 2 Na and 6 Zn. Through its 6 F, Zn shares faces with 2 Na, edges with 4 Na, and corners with 2 Na and 6 Mg.", "No moments survive from a start with parallel spins.", "The band gap is direct, at Γ."]}, "run_times": {"relaxation_and_ground_state": ["The learned potential PET-MAD, first guess at the structure, which DFT may not use (20 atoms): 15 s on 4 vCPUs (AMD EPYC).", "r²SCAN single point (20 atoms, 36 k-points, spin-polarised): 29 s on 4 vCPUs (Intel Xeon).", "r²SCAN single point (20 atoms, 200 k-points): 8 s on 16 vCPUs (AMD EPYC).", "r²SCAN relaxation (20 atoms, 36 k-points, 4 steps): 5 s on 16 vCPUs (AMD EPYC).", "r²SCAN single point with band energies (20 atoms, 36 k-points, bands at 96 k-points): 6 s on 16 vCPUs (AMD EPYC).", "r²SCAN single point with band energies (20 atoms, 36 k-points, bands at 5 k-points): 11 s on 4 vCPUs (AMD EPYC).", "Together these used 8.7 vCPU-minutes."]}}